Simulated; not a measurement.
{"step": "RhCl(CO)2* → RhCl(CO)* + CO*", "covered_by": "O*, 10 in the cell, or 9.9 a nm²", "face": "Rh(111)", "about": "Part of a network of reactions for the thermal atomic layer deposition of Rh on itself. The slab was cut from the crystal at rev-vdW-DF2's lattice (a = 3.811 Å), and is 6.6 Å thick, with its lowest 50% of atoms held. In rev-vdW-DF2's tests of this slab with Cl, CO and an adatom, a finer k-mesh than the energies' moved an energy of adsorption by up to 0.01 eV (0.6%), a wider cell (where the site was the same) by 0.04 eV (2.1%), and more held layers by 0.06 eV (3.0%), where the percentages are of those energies' mean size. The clean slab has no moment in rev-vdW-DF2, but r²SCAN+rVV10 has a magnetic state that is 3 meV an atom lower, which isn't used.", "method": "Plane-wave PAW DFT in our DFT code. rev-vdW-DF2 made the structures and vibrations, from starts that learned potentials proposed, and r²SCAN+rVV10, optB88-vdW and RPBE are single points on those structures. optB88-vdW is close kin to rev-vdW-DF2, so their agreement shows little. RPBE has no dispersion, so it binds large fragments too weakly, to the slab and to each other. A star marks what is adsorbed. Energies are electronic, with no zero-point energy unless they say so. PET-MAD ran with D3 dispersion. The slab is Rh64, with its lowest 32 atoms held, in a cell of 1.01 nm² by 25 Å, with a dipole correction. Its k-mesh is 2×2 shifted for structures and 3×3 shifted for energies, which are extrapolated from a Gaussian smearing of 0.2 eV. Each energy had a search for lower electronic states. rev-vdW-DF2's also tested for a magnet, and the other methods have spin only where it found one. In a bond or a structure the slab's atoms are marked (s) and the layer's (l), and z is from the slab's highest atom under the layer alone. Atoms count as bonded within 1.22 times the sum of their covalent radii plus 0.1 Å, and hollows of different stacking aren't told apart. Wavenumbers are with the slab held still, so by the reduced mass the stretch of a bond to one of its atoms is too low, by up to about half where that atom is much the lighter. The layer is held still too, so the stretch of a heavy atom's bond to one of its light atoms can be several times too low. The layer's copies are spectators, and whatever the equation names is added to them. Every structure has that same count, which stay whole on the slab but are arranged anew, and its energy is taken against the layer alone, as its own search arranged it, which needn't be the lowest way. What is added can squeeze the spectators into the rest of a small cell, which can cost more than on a wide face at this coverage. Only a metal atom that is added, bare or in a complex, may bond to spectators, and not if one of its ligands is their like. Any other bond to one counts as another species, and so as another step. Whether such a layer would form, or last at a process's temperature, isn't tested here. Each reactant and product is at its lowest found, in a cell of its own with the whole layer. But RhCl(CO)2* was sought by landing the free molecule, so a lower form may lie behind a barrier. A path may pass through such a form, and the values still count from the given one.", "the_layer_alone_in_rev-vdW-DF2": {"copies_by_their_bonds": {"O to 3 Rh": 10}}, "search": "The learned potential PET-MAD began 18 scans and 40 guesses with the bonds half made, tried tops in 80 further arrangements of the spectators, and refined the lowest. DFT tried 3 of its lowest paths, and a lower one may exist. Moves between sites, of the spectators too, are taken to be faster than the step.", "known_errors": ["Against 15 barriers of small molecules on Ru, Rh, Ir and NiAl, derived from measurements (three are those of functionals that match molecular beams, one of them RPBE), the mean absolute error was 0.41 eV (46% of the mean size) in rev-vdW-DF2, 0.50 (55%) in r²SCAN+rVV10, 0.35 (39%) in optB88-vdW and 0.16 (18%) in RPBE. On average rev-vdW-DF2 put the 7 from the gas 0.56 eV (77%) too low, the 5 splittings on the surface 0.29 eV (31%) too low and the 3 recombinations 0.28 eV (22%) too high. In rev-vdW-DF2, 29 differences between them of over 0.2 eV (0.87 on average) were 58% off, and 86% had the right sign. So rev-vdW-DF2 missed our pass mark (0.2 eV and 25%, with differences under 50% off and 85% right in sign). RPBE met it. Trends between faces are barely tested. No measured case had a halogen, a precursor or a large ligand, or was on Mo or a silicide.", "In all 26 whole reactions that were checked against tabulated enthalpies (of metal halides, carbonyls and RuO₄), all four methods put the way from the gaseous precursor to the film too far uphill, by a mean 1.6 to 1.9 eV a molecule (47% to 57% of the mean size). Their spread doesn't show this error, and how it's shared among the steps is unknown.", "That check is of clean faces. Among spectators only two values were checked, water's binding among O on Ru and CO's barrier to burning among O on Rh (with 0.44 of a layer, against the measured 0.5), and the mean absolute error was 0.18 eV (20% of the mean size) in rev-vdW-DF2, 0.33 (37%) in r²SCAN+rVV10, 0.18 (21%) in optB88-vdW and 0.27 (30%) in RPBE. These are too few for a pass.", "A lower arrangement may exist. A fragment that is no step's reactant has seldom had such a start.", "Of 161 random states and tops on covered faces, a search twice as long from another seed found one lower by over 0.1 eV for 29 (18%), by 1.12 eV at most, and only a higher one for 25. It found one for 1 of the 2 that had none.", "In 14 random cases with no spin in the narrower cells, VASP's r²SCAN+rVV10 gave the saddles' heights over their two ends within 0.008 eV of this program's on average (1.0% of their mean size), and 0.04 eV at worst."], "outcome": "On the lowest proposed path DFT found no saddle, and its start relaxed straight to the products. The top is no stationary point: DFT relaxed it with its reacting coordinates held where PET-MAD's path was highest, and with springs on any other bond within the adsorbate that was about to part.", "top_above_the_reactants_eV": {"covered": {"r²SCAN+rVV10": 0.93, "optB88-vdW": 1.22, "RPBE": 1.41}, "clean": {"rev-vdW-DF2": 0.29, "r²SCAN+rVV10": 0.31, "optB88-vdW": 0.27, "RPBE": 0.26}}, "top_above_the_free_molecule_eV": {"covered": {"r²SCAN+rVV10": -1.44, "optB88-vdW": -0.85, "RPBE": 0.98, "signs": "differ, but only by RPBE's"}, "clean": {"rev-vdW-DF2": -3.29, "r²SCAN+rVV10": -3.82, "optB88-vdW": -3.26, "RPBE": -1.66}}, "entrance": "PET-MAD pressed the molecule through the layer onto the slab and lifted it off in several ways, and DFT relaxed only the highest point of the lowest one or two, with the height of its centre held and springs that keep its bonds from stretching far, which can raise it. A point whose layer then moved by over 0.8 Å is passed over, so the easiest way in may be lower. It lay 2.5 Å from the slab, and at -0.57 eV against the free molecule in rev-vdW-DF2. So no clear barrier over the gas was seen, but the potential may hide one further in. In rev-vdW-DF2 it takes 1.8 eV/Å to hold it there, so it's on a steep slope, and the top lies elsewhere.", "rates": {"about": "By transition-state theory, at kT/h over the highest in free energy of the top and the two sides, with no tunnelling, diffusion or count of equivalent paths. Where two fragments meet, a constant is per site, and is to be multiplied by both coverages. The adsorbate's atoms vibrate harmonically on a rigid slab, with imaginary modes and those under 50 cm⁻¹ raised to that, which understates the entropy of what is loosely bound. They leave out the layer's own vibrations and the entropy of its arrangements. The products apart have no energy here, so no rise to them is counted.", "°C": [200, 300, 400], "forward": {"rev-vdW-DF2_zero_point_change_to_the_top_eV": -0.05, "rev-vdW-DF2_prefactor_over_the_top_at_300_°C_per_s": "1.2e+12", "log10_rate_constant_per_s": {"rev-vdW-DF2": [1.6, 3.4, 4.8], "r²SCAN+rVV10": [2.8, 4.4, 5.6], "optB88-vdW": [-0.3, 1.9, 3.4], "RPBE": [-2.4, 0.1, 1.9], "range": [5.2, 4.3, 3.7], "range_without_RPBE": [3.1, 2.5, 2.2]}}, "from_the_gas": {"about": "Of an ideal gas that is trapped at every collision, and then either leaves or takes this step, on 15 sites a nm². It assumes a free way to where the path begins, which may be a ready hole in the layer, so the real chance may be orders of magnitude lower.", "collisions_per_site_and_s_at_10_Pa": [5800.0, 5300.0, 4900.0], "log10_chance_per_collision_if_the_way_in_is_free": {"rev-vdW-DF2": [0.0, 0.0, -0.1], "r²SCAN+rVV10": [0.0, 0.0, 0.0], "optB88-vdW": [0.0, 0.0, -0.2], "RPBE": [-17.0, -15.0, -13.6], "range": [17.0, 15.0, 13.6], "range_without_RPBE": [0.0, 0.0, 0.2]}}}, "in_rev-vdW-DF2": {"apart": {"RhCl(CO)2*": "Rh to 1 Rh; Cl to 1 Rh; Rh to a spectator's O", "CO*": "C to 1 Rh"}, "along_the_path": {"top": {"eV_against_the_top_on_the_structures_mesh": 0.0, "parting_Rh1–C2_Å": 2.9, "bonded": "Rh to 3 Rh; C to 3 Rh; C to 1 Rh"}, "after": {"eV_against_the_top_on_the_structures_mesh": -0.05, "parting_Rh1–C2_Å": 3.21, "bonded": "Rh to 3 Rh; C to 2 Rh; C to 1 Rh"}}, "at_the_top": {"bonds_to_the_slab_Å": {"Rh1–Rh(s)": [2.55, 2.56, 2.69], "C2–Rh(s)": [2.02, 2.09, 2.3], "C4–Rh(s)": [2.08]}, "own_bonds_Å": {"C2–O3": 1.18, "Rh1–C4": 1.92, "C4–O5": 1.17, "Rh1–Cl6": 2.2}, "bader_charge_e": -0.25, "bader_charges_e": {"Rh1": 0.48, "C2": 0.81, "C4": 0.86, "O5": -1.03, "Cl6": -0.33}, "work_function_eV": {"the_layer_alone": 6.58, "with_it": 6.76}, "wavenumbers_cm-1": "42 67 81 86 93 106 168 174 207 279 351 371 388 398 431 496 1794 1867", "to_the_nearest_spectators_Å": ["C2–O(l) 2.89", "C2–O(l) 2.94", "C4–O(l) 2.96"], "structure_Å": "Rh1 0.00 0.00 1.97; C2 -2.82 0.25 1.34; O3 -2.84 0.27 2.52; C4 0.07 1.92 1.98; O5 0.10 2.79 2.76; Cl6 0.16 -1.65 3.42; Rh(s) -1.28 -0.56 -0.17; Rh(s) 1.33 -0.55 -0.14; Rh(s) 0.08 1.73 -0.09; Rh(s) -2.61 1.69 -0.16; Rh(s) -3.92 -0.57 -0.15; O(l) -5.25 -1.32 1.11; O(l) -2.53 3.16 1.14; O(l) 2.60 3.22 1.17"}}, "notes_on_the_results": {"doubts": ["Another path has a saddle in rev-vdW-DF2, at +0.20 eV from this top."]}, "run_times": ["a search for a fragment's layers with the learned potential PET-MAD (84 atoms): 712 s on 16 vCPUs (AMD EPYC).", "anneals by molecular dynamics, and relaxations with a learned potential, and not DFT (74 atoms): 93 s on one shared H100.", "relaxations with a learned potential, and not DFT (74 atoms): 2 s on one shared H100.", "rev-vdW-DF2 relaxation of a slab in our DFT code, 5 runs (74 atoms): 32 to 50 s each on 16 vCPUs (AMD EPYC).", "rev-vdW-DF2 single point on a slab in our DFT code, with a search for lower electronic states, 4 runs (74 to 80 atoms): 20 to 694 s each on 16 vCPUs (AMD EPYC, Intel Xeon).", "a search for a fragment's poses with the learned potential PET-MAD (70 atoms): 605 s on 16 vCPUs (AMD EPYC).", "a search for a step's saddles with the learned potential PET-MAD, 2 runs (70 to 80 atoms): 516 to 2,638 s each on 16 vCPUs (AMD EPYC, Intel Xeon).", "a search for a fragment's poses among spectators with the learned potential PET-MAD (80 atoms): 757 s on 16 vCPUs (Intel Xeon).", "rev-vdW-DF2 search for a saddle and its ends in our DFT code, with the learned potential PET-MAD choosing the steps (80 atoms): 961 s on 16 vCPUs (AMD EPYC).", "r²SCAN+rVV10 single point on a slab in our DFT code, with a search for lower electronic states, 2 runs (74 to 80 atoms): 158 to 282 s each on 16 vCPUs (AMD EPYC, Intel Xeon).", "optB88-vdW single point on a slab in our DFT code, with a search for lower electronic states, 2 runs (74 to 80 atoms): 47 to 324 s each on 16 vCPUs (AMD EPYC, Intel Xeon).", "RPBE single point on a slab in our DFT code, with a search for lower electronic states, 2 runs (74 to 80 atoms): 31 to 46 s each on 16 vCPUs (AMD EPYC).", "rev-vdW-DF2 force constants of an adsorbate by finite differences in our DFT code (80 atoms): 794 s on 16 vCPUs (Intel Xeon)."]}